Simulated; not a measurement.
{"formula": "CaScPd6", "space_group": "P4/mmm", "property": "relaxed structure and formation energy", "method": {"name": "r²SCAN", "program": "dft", "known_error": "On alloys and other crystals with few anions or none in our tests, it missed measured formation enthalpies by 0.05 eV per atom and volumes by 1.5% on average. Its competing phases and elements may have used any of our builds. Put on one zero, their energies agreed within 0.13 meV per atom in nine of ten, but about one magnetic run in fifty ended in another state."}, "notes": ["A learned potential took the relaxation's first steps, and DFT finished it. No distortion of lower symmetry was looked for, except any that an order of spins or orbitals brings, so the crystal may be unstable against one.", "The hull is built from a list of measured and predicted phases of these elements, in the same method. Most of those were relaxed by a learned potential and then loosely by DFT, which in a few left the potential's cell as it was.", "In our tests the cohesive energies of 22 transition metals missed by 0.4 eV per atom on average, and a compound carries its elements' errors in proportion.", "The states at the Fermi level are averaged over about 0.1 eV.", "A label such as Pd1 counts that element's sites, in the structure's order.", "The formation energy is relative to fcc Ca, hcp Sc (ferromagnetic in r²SCAN, unlike the real metal; the moments lower that metal by about 40 meV per Sc atom) and fcc Pd (ferromagnetic in r²SCAN, unlike the real metal; the moments lower that metal by about 10 meV per Pd atom).", "Our list of phases has no other structure of this formula, so none was compared."], "values": {"formation_energy_eV_per_atom": -0.694, "energy_above_hull_meV_per_atom": 25, "cohesive_energy_eV_per_atom": 4.53, "band_gap_eV": 0.0, "states_at_fermi_level_per_eV_per_atom": 0.73, "unenhanced_sommerfeld_coefficient_mJ_per_K2_per_mol_of_atoms": 1.72, "density_g_per_cm3": 9.15, "volume_Å3_per_atom": 16.41, "magnetic_order": "none", "dimensions_of_bonding": 3, "is_polar": false, "nearest_neighbours_Å": {"Pd–Pd": 2.78, "Sc–Pd": 2.78, "Ca–Pd": 2.86}, "neighbours": {"Ca": "12 Pd (4 at 2.86 and 8 at 2.92 Å) [cuboctahedron]", "Sc": "12 Pd (8 at 2.78 and 4 at 2.86 Å) [cuboctahedron]", "Pd1": "4 Ca at 2.86 Å and 8 Pd at 2.92 Å [cuboctahedron]", "Pd2": "8 Pd at 2.78 Å and 4 Sc at 2.86 Å [cuboctahedron]", "Pd3": "2 Sc at 2.78 Å, 8 Pd (2 at 2.78, 4 at 2.86 and 2 at 2.92 Å) and 2 Ca at 2.92 Å [cuboctahedron]"}, "lowest_mixture_of_other_formulas": [{"formula": "CaPd3", "space_group": "R-3m", "share_of_atoms": 0.5, "formation_energy_eV_per_atom": -0.571, "structure_is_by_analogy": true}, {"formula": "ScPd3", "space_group": "Pm-3m", "share_of_atoms": 0.5, "formation_energy_eV_per_atom": -0.867, "structure_is_from": "the Materials Project"}], "energy_above_that_mixture_meV_per_atom": 25}, "structure": {"cell": {"a": 4.042, "c": 8.037}, "sites": [["Ca", "1a", 0, 0, 0], ["Sc", "1b", 0, 0, 0.5], ["Pd", "1c", 0.5, 0.5, 0], ["Pd", "1d", 0.5, 0.5, 0.5], ["Pd", "4i", 0, 0.5, 0.2622]], "relaxed_in": "r²SCAN", "before_relaxation": {"source": "a calculated one, made by putting other elements into a structure from the Materials Project or the Crystallography Open Database and relaxing it with the learned potential PET-OMat", "space_group": "P4/mmm", "cell": {"a": 4.09, "c": 8.075}, "sites": [["Ca", "1a", 0, 0, 0], ["Sc", "1b", 0, 0, 0.5], ["Pd", "1c", 0.5, 0.5, 0], ["Pd", "1d", 0.5, 0.5, 0.5], ["Pd", "4i", 0, 0.5, 0.2628]]}}, "notes_on_the_results": {"notes": ["No lower state came from starting with parallel spins."]}, "run_times": {"relaxation_and_ground_state": ["The learned potential PET-MAD, first guess at the structure, which DFT may not use (8 atoms): 13 s on 4 vCPUs (AMD EPYC).", "r²SCAN single point, 5 runs (8 atoms): from 7 s (216 k-points, light settings) to 11 s (648 k-points) on 4 vCPUs (AMD EPYC), summing to 47 s.", "r²SCAN relaxation (8 atoms, 294 k-points, 4 steps): 13 s on 4 vCPUs (AMD EPYC).", "r²SCAN single point with band energies (8 atoms, 384 k-points, bands at 160 k-points): 19 s on 4 vCPUs (AMD EPYC).", "Together these used 6.1 vCPU-minutes."]}}